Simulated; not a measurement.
{"formula": "Tl5AtCl4", "space_group": "C2/m", "property": "effective masses", "method": {"name": "r²SCAN+rVV10 without spin–orbit coupling or phonons, as the bare bands' conductivity masses, averaged over each edge's carriers at 300 K", "program": "The DFT code and BoltzTraP2 26.3.1", "known_error": "Without spin–orbit coupling, masses in compounds of Tl, Pb, Bi, Po or At can be far off, and in our tests on two lead chalcogenides were about four times the measured ones or more."}, "notes": ["A carrier's mass is the harmonic mean over directions.", "The distance to the next band is the least at one k-point, among the states within 0.1 eV of the edge.", "Spin–orbit coupling on its heavy atoms can change the masses markedly.", "Coordinates of k are in the reciprocal axes of the conventional cell.", "The remaining notes are on the crystal's structure and ground state.", "Nearly all the compounds of At from which the hull is built are copies of like elements' compounds, so a missing competing phase is likelier than usual.", "Spin–orbit coupling, left out unless a result names it, is strong in At. In our r²SCAN tests it raised four astatides' formation energies by 0.2 eV per At atom, lowered KAtF₄'s by as much, and narrowed the astatides' gaps by up to 0.9 eV.", "Without spin–orbit coupling, the gap in r²SCAN+rVV10 of a halide of Tl or Pb is typically about 10% too narrow.", "With spin–orbit coupling a gap in r²SCAN+rVV10 is usually too narrow, so it needn't be nearer the real one than the gap without."], "structure": {"cell": {"a": 14.689, "b": 4.671, "c": 11.112, "beta": 118.43}, "sites": [["Tl", "2a", 0, 0, 0], ["Tl", "4i", 0.2047, 0, 0.8319], ["Tl", "4i", 0.3726, 0, 0.6044], ["At", "2c", 0, 0, 0.5], ["Cl", "4i", 0.2102, 0, 0.275], ["Cl", "4i", 0.4255, 0, 0.1262]], "relaxed_in": "r²SCAN+rVV10", "starting_structure": "a guess, made by putting other elements into another crystal's structure, with its cell estimated from like compounds, by learned potentials and a fit to DFT's volumes"}, "values": {"electron_mass_mₑ": 0.33, "electron_masses_by_direction_mₑ": {"at 8° from [101]": 0.31, "along b": 0.34, "at 9° from [10−1]": 0.35}, "electron_density_of_states_mass_mₑ": 0.66, "effective_density_of_conduction_states_at_300_K_per_cm3": 1.3e+19, "conduction_bottom_at": "zone-boundary point k = (0.5, 0.5, −0.5)", "distance_to_the_next_conduction_band_eV": 1.17, "hole_mass_mₑ": 0.59, "hole_masses_by_direction_mₑ": {"along b": 0.49, "along [10−1]": 0.57, "at 16° from [101]": 0.76}, "hole_density_of_states_mass_mₑ": 0.71, "effective_density_of_valence_states_at_300_K_per_cm3": 1.5e+19, "valence_top_at": "zone-boundary point k = (1, 0, −0.5)", "distance_to_the_next_valence_band_eV": 0.36}, "ground_state": {"method": "r²SCAN+rVV10", "program": "dft", "energy_above_hull_meV_per_atom": 38, "magnetic_order": "none"}, "run_times": {"this_property": ["r²SCAN+rVV10 single point with band energies, 6 runs (10 atoms, 30 k-points): from 9 s (bands at 43 k-points) to 43 s (bands at 320 k-points) on 16 vCPUs (Intel Xeon), summing to 3.0 min.", "BoltzTraP2, band interpolation and Boltzmann transport (10 atoms, 3 bands, 799 irreducible k-points): 18 s on 4 vCPUs (AMD EPYC).", "Together these used 48 vCPU-minutes."]}}